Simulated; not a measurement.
{"formula": "Ti4Ta2Ga3C3", "space_group": "C2/c", "property": "orbital make-up of the electronic states", "method": {"name": "r²SCAN, with Löwdin's projections of the states", "program": "our DFT code", "known_error": "In our tests on 61 crystals, our DFT code and VASP agreed within 0.05 eV on a centre and 1 point on a share nine times in ten, but another choice of orbitals often changes a share by 10 to 60% of itself, and typically moves a centre by 0.1 eV, or by 0.3 for an early metal's d and 0.7 for a metal's p."}, "notes": ["Our DFT code projects the states on free atoms' orbitals, made orthogonal by Löwdin's method, and our own script averages over energy, so counts and shares are approximate.", "A shell's centre is the mean energy of the middle 80% of its filled states, over all its element's atoms, and its marks are the means around their 10% and 90% points. Its count includes its share of the bonds, so a formally empty shell has one too.", "Energies are from the Fermi level, and states are counted down to −17 eV. A shell may have gaps between its marks, so its centre is a mean and needn't be a level. Weight in a distant band can pull a mark far out, and the centre too.", "Densities of states are of both spins, and are converged to about 5%, except beside narrow peaks and in dips. Those at the Fermi level are averaged over about 0.1 eV, so beside a steep edge they take in its tail.", "The rest of the states lies in shells that aren't named, such as most elements' outer s, or in no orbital, as between the atoms. Most metals' empty p shells aren't projected on, so their neighbours' counts and shares take in part of that weight.", "These states are calculated without spin–orbit coupling, which would split Ta 5d."], "values": {"filled_shells": {"Ti 3d": {"electrons_per_atom": 2.8, "centre_eV": -2.47, "lower_mark_eV": -6.7, "upper_mark_eV": -0.5}, "Ta 5d": {"electrons_per_atom": 3.9, "centre_eV": -3.28, "lower_mark_eV": null, "upper_mark_eV": -0.8}, "Ga 4s": {"electrons_per_atom": 1.2, "centre_eV": -6.2, "lower_mark_eV": -8.9, "upper_mark_eV": -2.8}, "Ga 4p": {"electrons_per_atom": 2.3, "centre_eV": -2.82, "lower_mark_eV": null, "upper_mark_eV": -1.1}, "C 2p": {"electrons_per_atom": 3.3, "centre_eV": -4.1, "lower_mark_eV": -5.6, "upper_mark_eV": -2.7}}, "states_at_the_fermi_level_per_eV_per_atom": 0.35, "mean_states_per_eV_per_atom_in_ranges_from_the_fermi_level": {"−1.5 to 0 eV": 0.44, "−0.3 to 0 eV": 0.35, "0 to 0.3 eV": 0.31, "0 to 1.5 eV": 0.45}, "shares_at_the_fermi_level_percent": {"Ti 3d": 60, "Ta 5d": 24, "Ga 4p": 8, "C 2p": 2, "Ga 4s": 1, "the rest": 5}, "states_at_the_fermi_level_per_eV_per_atom_of_its_element": {"Ti 3d": 0.64, "Ta 5d": 0.51, "Ga 4s": 0.013, "Ga 4p": 0.12, "C 2p": 0.023}}, "structure": {"cell": {"a": 9.254, "b": 5.343, "c": 13.699, "beta": 103}, "sites": [["Ti", "8f", 0.1123, 0.0809, 0.0873], ["Ti", "8f", 0.2199, 0.0845, 0.4126], ["Ta", "8f", 0.055, 0.4157, 0.9112], ["Ga", "4e", 0, 0.9243, 0.25], ["Ga", "8f", 0.1702, 0.413, 0.2495], ["C", "4c", 0.25, 0.25, 0], ["C", "8f", 0.0835, 0.2493, 0.5]], "relaxed_in": "r²SCAN", "starting_structure": "a calculated one from the Open Quantum Materials Database"}, "ground_state": {"method": "r²SCAN", "program": "our DFT code", "energy_above_hull_meV_per_atom": 0, "magnetic_order": "none"}, "notes_on_the_results": {"notes": ["Part of Ta 5d lies far down, among the s bands, which pull its lower mark down to −8.2 eV, so that isn't given as a value.", "Part of Ga 4p lies far down, among the s bands, which pull its lower mark down to −7.3 eV, so that isn't given as a value.", "Within 1.5 eV of the Fermi level the density of states, per eV and atom and averaged over about 0.1 eV, is highest (0.85) at the upper end of that range. Within 1.5 eV of the Fermi level it is lowest (0.27) at −0.55 eV."]}, "run_times": {"this_property": ["Our DFT code, r²SCAN single point with density of states (24 atoms, 192 k-points, 980-point k-mesh for the density of states): 68 s on 16 vCPUs (AMD EPYC)."]}}